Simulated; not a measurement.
{"formula": "CaY2Ag2", "space_group": "P4/mbm", "property": "electric field gradients and quadrupole couplings", "method": {"name": "r²SCAN", "program": "dft", "known_error": "In our tests on 74 crystals, 83 quadrupole couplings of various elements lay typically 10% from the measured ones, and within 25% four times in five, though small ones can be far off."}, "notes": ["The gradients are for atoms at rest. Vzz is the tensor's principal value of largest size. A coupling is the size of eQVzz/h, for the isotope's tabulated quadrupole moment Q (Stone, IAEA, INDC(NDS)-0833, 2021)."], "caution": "Some of these results are doubtful; see the notes after them.", "structure": {"cell": {"a": 8.419, "c": 3.802}, "sites": [["Ca", "2a", 0, 0, 0], ["Y", "4h", 0.1573, 0.6573, 0.5], ["Ag", "4g", 0.3691, 0.8691, 0]], "relaxed_in": "r²SCAN", "starting_structure": "a calculated one from the Alexandria database"}, "values": {"sites": {"Ca": {"Vzz_1e21_V_per_m2": 3.38, "asymmetry": 0.0, "Vzz_axis": "along c", "isotope": "43Ca", "quadrupole_coupling_size_MHz": 3.33, "highest_NQR_line_MHz": 0.714}, "Y": {"Vzz_1e21_V_per_m2": 3.83, "asymmetry": 0.27}, "Ag": {"Vzz_1e21_V_per_m2": -6.52, "asymmetry": 0.76}}}, "ground_state": {"method": "r²SCAN", "program": "dft", "energy_above_hull_meV_per_atom": 55, "magnetic_order": "none"}, "notes_on_the_results": {"notes": ["At Y and Ag, a coarser mesh of k-points may change the gradient by up to a quarter, or by 0.04 × 10²¹ V/m² where it is small."]}, "run_times": {"this_property": ["r²SCAN single point with electric field gradients, 2 runs (10 atoms): 9 s (704 k-points) and 13 s (1,470 k-points) on 16 vCPUs (AMD EPYC)."]}}